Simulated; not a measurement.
{"formula": "MnNiCuGa", "space_group": "F-43m", "property": "magnetocrystalline anisotropy and orbital moments", "method": {"name": "r²SCAN with spin–orbit coupling, by second variation with a local stand-in for r²SCAN's exchange–correlation kernel in the spins' response", "program": "dft", "known_error": "We haven't tested its orbital moments against measurements."}, "notes": ["Orbital moments are means over a site's atoms, within atomic spheres, in second variation, and positive where parallel to the atom's spin.", "The finest k-mesh has 729 points, with 41 empty bands and a smearing of 0.1 eV.", "The remaining notes are on the crystal's structure and ground state.", "r²SCAN can give a metal moments that are too large, or that the real one lacks, and can choose the wrong order."], "values": {"anisotropy_constant_MJ_per_m3": null, "spin_magnetisation_T": 0.97, "orbital_moments_μB": {"spins along a": {"Mn": 0.009, "Ni": 0.02, "Cu": 0.005}}}, "structure": {"cell": {"a": 5.835}, "sites": [["Mn", "4a", 0, 0, 0], ["Ni", "4c", 0.25, 0.25, 0.25], ["Cu", "4d", 0.75, 0.75, 0.75], ["Ga", "4b", 0.5, 0.5, 0.5]], "relaxed_in": "r²SCAN", "starting_structure": "a calculated one from the Open Quantum Materials Database"}, "ground_state": {"method": "r²SCAN", "program": "dft", "energy_above_hull_meV_per_atom": 41, "magnetic_order": "ferromagnetic"}, "notes_on_the_results": {"notes": ["Spin–orbit coupling is added to the collinear state by second variation. In r²SCAN the spin moments within atomic spheres are Mn 3.72, Ni 0.36, Cu 0.06, Ga −0.04 μB.", "The crystal and its order are cubic, so to second order in the coupling no direction is favoured. The fourth-order constant that is left isn't calculated. In a metal it is usually some hundredths of a MJ/m³, but can be much more where an atom has a large orbital moment."]}, "run_times": {"this_property": ["r²SCAN single point with force-theorem magnetic anisotropy (4 atoms, 9×9×9 k-mesh, spin-polarised): 53 s on 4 vCPUs (Intel Xeon)."]}}